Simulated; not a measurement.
{"material": "amorphous SiO₂/largely crystalline HfO₂ with an oxide layer of 75% Ta and 25% P", "family": "dipole layers between amorphous silica and largely crystalline hafnia", "design": {"dopant": "Ta", "codopant": "P", "share": 25}, "added_cations_1e14_per_cm2": {"P": 1.81, "Ta": 5.44}, "method": "Learned potentials made this structure. NEP89 quenched the two films, and PET-MAD relaxed them, and then, with every mass set to 25 u, melted the middle of the stack at 5000 K, held it at 3200 K for 4.5 ps, cooled it to 1400 K in 9 ps and then to 100 K, and relaxed it. r²SCAN at 500 eV (PAW, Γ point, dipole correction) then relaxed it for up to 12 steps, towards 0.12 eV/Å. Atoms tagged 0 stayed where the potentials put them, and those tagged 2 moved as one body. The undoped stacks' and crystalline oxides' values were calculated beforehand in the DFT code, with the same PAW files. A threshold shift is the vacuum step of a blank, which is the same stack with a layer of HfO₂, less this stack's. In trials with P alone, no chain of bonds joined the silica to the hafnia in 3 of 16 cells. The shift of such a cell is that of two separate faces with the oxide between them, and not of a bonded gate stack.", "check_against_measurements": "This method missed its check: for six elements, differences between mean shifts were 0.32 V off, where 0.25 was allowed and predicting no change gives 0.44. That supports a large change's direction, and not its size. The other quantities are unchecked.", "limits": "There is no silicon channel, gate metal or fixed charge, and the layer was put at the interface by hand. The potentials have no explicit long-range electrostatics. PET-MAD's energies favour large dipoles more than r²SCAN's do, so it probably exaggerates differences between layers. The slab's free faces can set its gap. The melt's height is fixed by an assumed volume for each oxide, which the added thickness mostly repeats.", "note": "This is one small glass. Its step scatters from glass to glass by 0.6 to 1.2 V, depending on the layer, so only the mean of many is a prediction. A state's shares are as the DFT code divides it among the atoms, and another division would give other shares.", "zero_of_the_shifts": "The blank only adds HfO₂ to HfO₂, which should shift nothing, yet its vacuum step lies 0.26 ± 0.05 V from that of the stack with no layer, for an unknown cause. So the zero of these shifts is unsure by about that much, and those from the blank were mostly more negative than the measured ones. This layer's mean shift is negative from the blank and positive from the stack with no layer, so the calculation doesn't show which way it moves a threshold.", "threshold_shift_of_all_cells_V": {"mean": -0.209, "standard_error": 0.077, "cells": 125, "mean_from_the_stack_with_no_layer": 0.042}, "r2SCAN": {"vacuum_step_hafnia_less_silica_eV": -0.789, "slab_gap_eV": 3.74, "highest_filled_state_shares": {"O": 0.95, "Si": 0.0, "Hf": 0.05, "Ta": 0.0, "P": 0.0}, "lowest_empty_state_shares": {"O": 0.34, "Si": 0.01, "Hf": 0.03, "Ta": 0.62, "P": 0.0}, "threshold_shift_V": -0.782, "largest_force_left_eV_per_angstrom": 0.24, "dopants": {"P": {"effective_coordination_number": 3.85, "oxygen_bond_angstrom": 1.545, "share_of_its_oxygens_on_Si": 0.38, "share_of_its_oxygens_on_Hf": 0.12}, "Ta": {"effective_coordination_number": 4.76, "oxygen_bond_angstrom": 1.917, "share_of_its_oxygens_on_Si": 0.3, "share_of_its_oxygens_on_Hf": 0.26}}, "Si_O_Si_bridges": 43, "oxygens_on_one_Si": 10, "O_O_bonds": 0}, "structure_from_the_learned_potentials": {"cell_angstrom": [10.5, 10.5, 30.0], "elements": "O Si Si O O Si Si O O Si O O O O O O Si Si O O O O O Si O O O O O Si O O Si Si Si O O O O O Si O Si O O Si O Si O O O O O O Si Si Si O Si O Si O O O O O Si Si Si O O O O O O O Hf O O Hf Hf O Hf O Hf O O Hf O O O Hf O O Hf O Hf O O Hf O O O O Hf O O O Hf Hf O O O Hf O Hf O Hf O O O Hf O Hf O Hf O O O Hf O O Hf O O Hf O Hf O O O Hf O O O O Ta O Ta O O O O O Ta O O O P O Ta O Ta O P O O O O O Ta O", "tags": "0111011010010010000011001111000001011000110100110100011000110100110110001221211212112121121222211112112222122112222121112112211212111221221121221111111111111111111111111111", "positions_angstrom": [[3.617, 1.126, 7.456], [8.915, 0.731, 13.492], [6.997, 0.54, 11.379], [7.89, 0.812, 10.086], [2.63, 7.328, 5.629], [6.656, 4.779, 11.065], [1.377, 1.772, 10.96], [6.095, 4.151, 5.866], [4.092, 9.999, 12.996], [1.507, 3.139, 6.252], [9.418, 0.23, 6.083], [1.92, 7.868, 10.195], [2.141, 4.634, 6.013], [0.182, 6.115, 6.075], [6.148, 3.389, 10.329], [10.441, 2.784, 5.92], [6.279, 2.517, 6.056], [1.749, 6.162, 6.405], [7.219, 9.412, 6.934], [8.988, 1.961, 8.006], [1.637, 0.681, 12.144], [6.717, 9.508, 11.996], [2.459, 2.173, 5.355], [8.832, 9.543, 7.036], [6.414, 4.521, 12.645], [4.522, 8.422, 11.037], [8.901, 7.692, 11.038], [9.387, 9.853, 12.73], [9.32, 8.074, 6.639], [2.61, 7.685, 8.725], [4.846, 8.746, 6.396], [6.202, 2.205, 7.655], [6.778, 5.261, 6.856], [9.529, 8.262, 12.444], [9.443, 6.507, 7.011], [7.677, 1.345, 12.594], [5.304, 3.503, 14.915], [1.699, 2.822, 7.847], [9.465, 6.393, 8.642], [7.808, 2.2, 5.604], [1.335, 6.847, 11.341], [5.851, 6.143, 10.683], [3.26, 8.761, 6.172], [0.205, 5.866, 10.751], [5.09, 1.649, 5.34], [9.194, 1.832, 6.381], [2.638, 1.679, 9.927], [5.087, 9.727, 11.794], [9.324, 9.931, 8.534], [8.198, 5.123, 10.691], [3.969, 6.852, 9.038], [2.619, 8.9, 7.65], [6.53, 4.688, 8.356], [0.003, 1.372, 10.16], [6.517, 4.359, 14.235], [3.077, 2.262, 8.483], [6.088, 8.315, 7.302], [6.265, 6.781, 6.812], [9.241, 6.278, 10.246], [0.858, 10.209, 14.894], [3.602, 1.123, 5.825], [2.341, 5.684, 11.969], [8.343, 5.433, 6.512], [1.749, 6.509, 8.013], [5.39, 0.672, 11.007], [6.858, 8.022, 15.831], [5.746, 3.326, 8.733], [9.244, 0.913, 9.23], [5.163, 7.396, 9.971], [5.972, 8.356, 8.935], [3.092, 10.142, 5.322], [4.138, 3.494, 8.583], [9.211, 4.503, 18.91], [0.341, 7.931, 22.654], [0.39, 9.682, 24.609], [8.397, 0.698, 15.059], [1.756, 9.68, 23.134], [1.342, 4.626, 18.538], [6.474, 5.855, 14.913], [7.005, 2.673, 23.153], [10.499, 7.901, 20.569], [5.594, 0.928, 22.664], [8.054, 2.68, 19.119], [3.059, 1.355, 14.688], [9.596, 4.424, 24.245], [2.376, 9.62, 17.248], [8.449, 9.678, 24.674], [0.039, 4.441, 20.48], [3.836, 4.555, 19.07], [8.116, 4.423, 22.866], [4.258, 2.427, 20.221], [7.005, 6.174, 23.152], [3.192, 9.678, 24.669], [8.45, 6.178, 24.674], [1.756, 2.679, 23.132], [4.263, 9.908, 20.411], [5.342, 7.972, 20.51], [0.634, 7.877, 12.413], [6.704, 4.373, 19.069], [7.008, 9.675, 23.148], [8.2, 2.508, 17.13], [9.324, 0.782, 18.971], [5.635, 2.674, 24.625], [5.589, 4.423, 22.666], [1.755, 6.18, 23.134], [2.871, 7.931, 22.85], [9.756, 5.752, 15.91], [8.119, 7.925, 22.861], [9.595, 7.926, 24.244], [5.348, 4.416, 20.502], [9.417, 6.159, 20.802], [5.59, 7.919, 22.666], [8.449, 2.673, 24.678], [9.597, 0.927, 24.243], [5.636, 6.172, 24.625], [2.605, 9.53, 19.263], [0.339, 4.429, 22.653], [5.564, 0.95, 20.596], [6.793, 0.878, 19.05], [6.705, 7.995, 19.09], [0.392, 2.68, 24.61], [2.722, 2.819, 19.01], [6.724, 2.696, 21.019], [4.338, 4.428, 24.247], [5.634, 9.676, 24.615], [2.812, 6.269, 19.393], [1.49, 6.058, 20.95], [2.873, 0.928, 22.848], [9.458, 9.674, 20.881], [4.338, 7.927, 24.247], [3.898, 7.912, 19.039], [6.717, 6.159, 20.958], [0.163, 0.941, 20.478], [2.869, 4.432, 22.85], [0.391, 6.178, 24.611], [8.068, 9.663, 19.419], [0.344, 0.933, 22.652], [4.339, 0.926, 24.245], [9.154, 7.932, 18.991], [1.512, 2.9, 20.81], [8.122, 0.926, 22.858], [7.942, 6.168, 19.28], [3.192, 2.679, 24.661], [3.192, 6.181, 24.666], [9.97, 1.932, 13.728], [4.919, 6.471, 16.882], [8.725, 7.285, 15.575], [6.765, 9.665, 21.048], [0.877, 4.993, 16.629], [9.919, 8.486, 16.186], [2.653, 8.603, 14.57], [1.464, 9.67, 20.991], [1.511, 6.835, 16.671], [0.195, 3.225, 16.223], [3.511, 3.094, 15.297], [3.387, 2.544, 17.096], [2.952, 3.707, 13.414], [0.625, 4.742, 13.582], [6.242, 6.649, 16.3], [4.228, 6.219, 20.853], [9.069, 2.502, 15.483], [8.855, 7.478, 13.716], [1.458, 8.675, 15.999], [7.937, 3.73, 14.631], [1.743, 4.354, 12.703], [7.533, 6.188, 17.108], [2.5, 4.624, 15.792], [1.356, 3.315, 11.55], [9.482, 2.67, 20.658], [1.775, 0.967, 19.132], [2.358, 10.419, 13.738], [1.397, 7.876, 19.15]]}, "structure_after_r2SCAN": {"cell_angstrom": [10.5, 10.5, 30.0], "elements": "O Si Si O O Si Si O O Si O O O O O O Si Si O O O O O Si O O O O O Si O O Si Si Si O O O O O Si O Si O O Si O Si O O O O O O Si Si Si O Si O Si O O O O O Si Si Si O O O O O O O Hf O O Hf Hf O Hf O Hf O O Hf O O O Hf O O Hf O Hf O O Hf O O O O Hf O O O Hf Hf O O O Hf O Hf O Hf O O O Hf O Hf O Hf O O O Hf O O Hf O O Hf O Hf O O O Hf O O O O Ta O Ta O O O O O Ta O O O P O Ta O Ta O P O O O O O Ta O", "tags": "0111011010010010000011001111000001011000110100110100011000110100110110001221211212112121121222211112112222122112222121112112211212111221221121221111111111111111111111111111", "positions_angstrom": [[3.617, 1.126, 7.456], [8.982, 0.744, 13.376], [7.001, 0.498, 11.346], [7.885, 0.82, 10.061], [2.63, 7.328, 5.629], [6.694, 4.752, 10.997], [1.379, 1.793, 10.987], [6.095, 4.151, 5.866], [4.227, 9.918, 13.075], [1.507, 3.139, 6.252], [9.418, 0.23, 6.083], [1.926, 7.849, 10.194], [2.141, 4.634, 6.013], [0.182, 6.115, 6.075], [6.183, 3.346, 10.3], [10.441, 2.784, 5.92], [6.279, 2.517, 6.056], [1.749, 6.162, 6.405], [7.219, 9.412, 6.934], [8.988, 1.961, 8.006], [1.7, 0.617, 12.057], [6.784, 9.443, 11.935], [2.459, 2.173, 5.355], [8.832, 9.543, 7.036], [6.419, 4.482, 12.544], [4.543, 8.36, 11.068], [8.961, 7.686, 10.958], [9.448, 9.869, 12.605], [9.32, 8.074, 6.639], [2.61, 7.685, 8.725], [4.846, 8.746, 6.396], [6.202, 2.205, 7.655], [6.778, 5.261, 6.856], [9.572, 8.278, 12.354], [9.443, 6.507, 7.011], [7.66, 1.3, 12.568], [5.626, 3.305, 14.81], [1.699, 2.822, 7.847], [9.465, 6.393, 8.642], [7.808, 2.2, 5.604], [1.362, 6.813, 11.329], [5.899, 6.115, 10.608], [3.26, 8.761, 6.172], [0.241, 5.812, 10.752], [5.09, 1.649, 5.34], [9.194, 1.832, 6.381], [2.631, 1.75, 9.945], [5.146, 9.65, 11.818], [9.324, 9.931, 8.534], [8.245, 5.087, 10.658], [3.969, 6.852, 9.038], [2.619, 8.9, 7.65], [6.53, 4.688, 8.356], [-0.001, 1.415, 10.176], [6.659, 4.342, 14.11], [3.077, 2.262, 8.483], [6.088, 8.315, 7.302], [6.265, 6.781, 6.812], [9.281, 6.246, 10.23], [0.924, 10.208, 14.765], [3.602, 1.123, 5.825], [2.381, 5.672, 11.981], [8.343, 5.433, 6.512], [1.749, 6.509, 8.013], [5.388, 0.6, 11.016], [6.895, 8.09, 15.449], [5.746, 3.326, 8.733], [9.252, 0.919, 9.233], [5.176, 7.378, 9.96], [5.972, 8.356, 8.935], [3.092, 10.142, 5.322], [4.138, 3.494, 8.583], [9.111, 4.743, 18.567], [0.288, 8.206, 22.204], [0.336, 9.957, 24.158], [8.55, 0.723, 14.967], [1.702, 9.955, 22.683], [1.261, 4.678, 18.095], [6.36, 5.832, 14.711], [6.951, 2.948, 22.702], [10.471, 8.169, 20.085], [5.54, 1.203, 22.213], [7.976, 2.946, 18.785], [3.097, 1.356, 14.547], [9.543, 4.699, 23.794], [2.585, 9.867, 16.829], [8.395, 9.953, 24.224], [0.009, 4.698, 20.034], [3.749, 4.791, 18.594], [8.062, 4.698, 22.415], [4.183, 2.745, 19.931], [6.951, 6.449, 22.702], [3.138, 9.953, 24.218], [8.397, 6.453, 24.224], [1.702, 2.954, 22.681], [4.208, 10.187, 19.998], [5.259, 8.226, 20.066], [0.662, 7.844, 12.384], [6.61, 4.645, 18.672], [6.954, 9.95, 22.697], [8.094, 2.762, 16.781], [9.236, 1.066, 18.554], [5.581, 2.949, 24.174], [5.536, 4.698, 22.215], [1.701, 6.455, 22.683], [2.817, 8.206, 22.399], [9.877, 5.833, 15.678], [8.066, 8.2, 22.41], [9.541, 8.201, 23.793], [5.233, 4.69, 20.065], [9.386, 6.428, 20.401], [5.537, 8.194, 22.215], [8.396, 2.948, 24.227], [9.543, 1.202, 23.792], [5.582, 6.447, 24.174], [2.573, 9.85, 18.85], [0.286, 4.704, 22.202], [5.497, 1.227, 20.159], [6.703, 1.126, 18.605], [6.627, 8.248, 18.66], [0.338, 2.954, 24.159], [2.668, 3.053, 18.658], [6.699, 2.939, 20.574], [4.284, 4.702, 23.796], [5.581, 9.951, 24.165], [2.736, 6.527, 18.774], [1.442, 6.381, 20.379], [2.82, 1.203, 22.397], [9.407, 9.927, 20.416], [4.284, 8.202, 23.796], [3.802, 8.199, 18.622], [6.641, 6.443, 20.56], [0.089, 1.196, 20.049], [2.816, 4.707, 22.4], [0.337, 6.453, 24.16], [7.988, 9.931, 18.985], [0.29, 1.208, 22.202], [4.286, 1.201, 23.794], [9.065, 8.167, 18.574], [1.477, 3.134, 20.424], [8.068, 1.201, 22.407], [7.886, 6.411, 18.949], [3.139, 2.954, 24.21], [3.139, 6.456, 24.215], [10.011, 1.973, 13.492], [4.946, 6.717, 16.64], [8.806, 7.358, 15.448], [6.711, 9.948, 20.603], [1.054, 4.968, 16.079], [10.024, 8.54, 16.046], [2.604, 8.485, 14.408], [1.412, 9.903, 20.55], [1.781, 6.769, 16.482], [0.304, 3.176, 16.052], [3.837, 2.94, 15.267], [3.773, 2.354, 17.02], [3.273, 3.712, 13.31], [1.04, 4.746, 13.876], [6.241, 6.773, 15.983], [4.158, 6.472, 20.314], [9.155, 2.571, 15.302], [8.879, 7.485, 13.588], [1.547, 8.686, 15.918], [8.182, 3.904, 14.354], [2.005, 4.328, 12.772], [7.556, 6.314, 16.789], [2.865, 4.459, 15.761], [1.38, 3.307, 11.72], [9.45, 2.924, 20.266], [1.665, 1.225, 18.687], [2.426, 10.376, 13.645], [1.279, 8.265, 18.529]]}, "run_times": ["melt and quench of 2 cells with the learned potential PET-MAD, 64 runs (172 atoms): 3,131 to 8,071 s each on 4 vCPUs (AMD EPYC).", "r²SCAN relaxation, 128 runs (172 atoms): 114 to 1,486 s each on 16 vCPUs (AMD EPYC, Intel Xeon).", "HSE06 single point, 4 runs (172 atoms): 612 to 1,026 s each on 16 vCPUs (AMD EPYC, Intel Xeon)."]}